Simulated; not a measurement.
{"formula": "MgCdSe2", "space_group": "I-42d", "property": "Bader charges", "method": {"name": "r²SCAN+rVV10, with Bader's analysis of the density", "program": "our DFT code", "known_error": "In our tests on over 100 crystals, our DFT code's and VASP's mean charges of an element differed by 0.01 e in the median, and by about 0.3 e at most, in perchlorates, where our DFT code's match a calculation with all the electrons."}, "notes": ["A Bader charge is not an oxidation state: in a salt it's usually smaller, and in an alloy it also counts how the atoms share the space.", "Our own script averages the atoms' charges, and gives any maximum of the density on a bond between two like atoms of a non-metal or metalloid to those atoms.", "The remaining notes are on the crystal's structure and ground state.", "The gap in r²SCAN+rVV10 is typically 20 to 30% too narrow, by our tests."], "values": {"mean_charges_e": {"Mg": 1.65, "Cd": 0.82, "Se": -1.23}, "mean_basin_volumes_Å3": {"Mg": 6.8, "Cd": 22.0, "Se": 39.9}}, "structure": {"cell": {"a": 6.006, "c": 12.043}, "sites": [["Mg", "4a", 0, 0, 0], ["Cd", "4b", 0, 0, 0.5], ["Se", "8d", 0.2376, 0.25, 0.125]], "relaxed_in": "r²SCAN+rVV10", "starting_structure": "a calculated one from the Alexandria database"}, "ground_state": {"method": "r²SCAN+rVV10", "program": "our DFT code", "energy_above_hull_meV_per_atom": 13, "magnetic_order": "none"}, "run_times": {"this_property": ["Our DFT code, r²SCAN+rVV10 single point with Bader charges (8 atoms, 200 k-points): 30 s on 4 vCPUs (AMD EPYC)."]}}